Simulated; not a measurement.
{"formula": "Zr6MnAs2", "space_group": "P-62m", "property": "Bader charges", "method": {"name": "r²SCAN, with Bader's analysis of the density", "program": "our DFT code", "known_error": "In our tests on over 100 crystals, our DFT code's and VASP's mean charges of an element differed by 0.01 e in the median, and by about 0.3 e at most, in perchlorates, where our DFT code's match a calculation with all the electrons."}, "notes": ["Sites are numbered by element in the order of the structure's list, and are given only where an element's atoms differ by 0.05 e or more.", "A Bader charge is not an oxidation state: in a salt it's usually smaller, and in an alloy it also counts how the atoms share the space.", "Our own script averages the atoms' charges, and gives any maximum of the density on a bond between two like atoms of a non-metal or metalloid to those atoms.", "Electrons between the atoms, as in an electride, count as an atom's unless the density has a maximum there.", "The remaining notes are on the crystal's structure and ground state.", "r²SCAN can give a metal moments that are too large, or that the real one lacks, and can choose the wrong order."], "values": {"mean_charges_e": {"Zr": 0.95, "Mn": -1.89, "As": -1.89}, "charges_of_unlike_sites_e": {"Zr1": 1.02, "Zr2": 0.87}, "mean_basin_volumes_Å3": {"Zr": 17.6, "Mn": 22.1, "As": 25.7}}, "structure": {"cell": {"a": 7.456, "c": 3.715}, "sites": [["Zr", "3f", 0.414, 0, 0], ["Zr", "3g", 0.7506, 0, 0.5], ["Mn", "1a", 0, 0, 0], ["As", "2d", "1/3", "2/3", 0.5]], "relaxed_in": "r²SCAN", "starting_structure": "a calculated one from the Open Quantum Materials Database"}, "ground_state": {"method": "r²SCAN", "program": "our DFT code", "energy_above_hull_meV_per_atom": 50, "magnetic_order": "antiferromagnetic"}, "run_times": {"this_property": ["Our DFT code, r²SCAN single point with Bader charges (18 atoms, 312 k-points, spin-polarised): 4.2 min on 16 vCPUs (AMD EPYC)."]}}